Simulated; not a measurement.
{"formula": "CsK2Sc(PO4)2", "space_group": "P-3m1", "property": "Seebeck coefficient against doping and temperature", "of": {"carriers": "holes"}, "method": {"name": "Boltzmann equation at a constant relaxation time, on HSE06's bands with spin–orbit coupling, as our own script fitted them to its levels and r²SCAN's", "program": "The DFT code and BoltzTraP2 26.3.1", "known_error": "In our only tests with gaps over 1 eV in r²SCAN, on three oxides and TiCoSb, whose gaps reach 2.2 eV, it fell short of all 14 measured coefficients, typically by a third."}, "notes": ["BoltzTraP2 interpolated the bands from 51 k-points that symmetry leaves distinct, and misses further points near the edges by about 3 meV.", "Each mass is that of one parabolic band with as many holes and the same conductivity or Seebeck coefficient.", "The values without an axis are for grains of all orientations side by side.", "While one sign of carrier conducts, the coefficient depends on how the relaxation time changes with energy, and not on its length. The second set of values has scattering in proportion to the density of states, which in doped crystals missed measurements by more, nearly always falling short, and sometimes had the wrong sign.", "Doping only moves the Fermi level in the static crystal's bands, which is crude at 10²¹ per cm³. Phonon drag and polarons are left out, and whether the crystal can be so doped or so heated isn't calculated.", "The remaining notes are on the crystal's structure and ground state.", "The gap in r²SCAN is typically 20 to 30% too narrow, by our tests."], "caution": "Some of these results are doubtful; see the notes after them.", "structure": {"cell": {"a": 5.507, "c": 7.863}, "sites": [["Cs", "1a", 0, 0, 0], ["K", "2d", "1/3", "2/3", 0.2563], ["Sc", "1b", 0, 0, 0.5], ["P", "2d", "1/3", "2/3", 0.7201], ["O", "2d", "1/3", "2/3", 0.9125], ["O", "6i", 0.1807, 0.8193, 0.6519]], "relaxed_in": "r²SCAN", "starting_structure": "a measured one from the Crystallography Open Database"}, "values": {"net_doping_per_cm3": [1e+18, 1e+19, 1e+20, 1e+21], "seebeck_coefficient_microvolt_per_K": {"300 K": [770, 571, 375, 186], "600 K": [827, 628, 430, 231], "900 K": [852, 653, 455, 255]}, "seebeck_coefficient_with_scattering_by_density_of_states_microvolt_per_K": {"300 K": [682, 484, 292, 134], "600 K": [790, 592, 394, 204], "900 K": [835, 637, 439, 243]}, "seebeck_coefficient_by_axis_microvolt_per_K": {"a": {"300 K": [771, 573, 376, 185], "600 K": [827, 629, 431, 232], "900 K": [854, 655, 457, 257]}, "c": {"300 K": [768, 570, 373, 187], "600 K": [826, 628, 429, 230], "900 K": [850, 651, 453, 253]}}, "conductivity_over_relaxation_time_1e18_per_ohm_m_s": {"300 K": [0.0072, 0.072, 0.72, 7.0], "600 K": [0.0058, 0.058, 0.58, 5.5], "900 K": [0.0046, 0.046, 0.46, 4.4]}, "conductivity_over_relaxation_time_by_axis_1e18_per_ohm_m_s": {"a": {"300 K": [0.0055, 0.055, 0.55, 5.4], "600 K": [0.0044, 0.044, 0.44, 4.2], "900 K": [0.0035, 0.035, 0.35, 3.4]}, "c": {"300 K": [0.011, 0.11, 1.1, 10], "600 K": [0.0085, 0.085, 0.85, 8.1], "900 K": [0.0067, 0.067, 0.67, 6.4]}}, "fermi_level_below_the_valence_band_top_eV": {"300 K": [-0.16, -0.1, -0.04, 0.03], "600 K": [-0.38, -0.26, -0.14, -0.01], "900 K": [-0.62, -0.44, -0.26, -0.08]}, "conductivity_mass_in_electron_masses": {"300 K": [3.9, 3.9, 3.9, 4.0], "600 K": [4.9, 4.9, 4.9, 5.1], "900 K": [6.1, 6.1, 6.2, 6.4]}, "seebeck_mass_in_electron_masses": {"300 K": [8.5, 8.5, 8.5, 8.5], "600 K": [6.6, 6.6, 6.6, 6.3], "900 K": [5.3, 5.3, 5.3, 5.1]}, "highest_power_factor_over_relaxation_time_1e10_W_per_m_K2_s": {"300 K": 24, "600 K": 30, "900 K": 29}, "doping_at_that_power_factor_per_cm3": {"300 K": 1e+21, "600 K": 1e+21, "900 K": 1e+21}, "seebeck_coefficient_at_that_power_factor_microvolt_per_K": {"300 K": 186, "600 K": 231, "900 K": 255}, "gap_of_these_bands_eV": 6.14}, "ground_state": {"method": "r²SCAN", "program": "dft", "energy_above_hull_meV_per_atom": 0, "magnetic_order": "none"}, "notes_on_the_results": {"notes": ["The bands are r²SCAN's, corrected by a fit to HSE06's own levels at 47 k-points. Near the edges the fit misses a point that is left out of it by about 3 meV, on average.", "The bands have a gap of 6.14 eV, against a gap of 4.77 eV in r²SCAN with spin–orbit coupling.", "Within 0.3 eV of their top, the valence bands have maxima at A (one valley), at A (one valley, 0.02 eV lower), at M (3 valleys, 0.18 eV lower) and at a point near k = (0, 0.21, 0.15) (6 valleys, 0.26 eV lower). Here k is in the reciprocal axes of the conventional cell. Valleys with a barrier of under 15 meV between them count as one.", "The highest power factor is sought among the dopings of 10¹⁷ to 10²¹ per cm³ that give the coefficient the carriers' own sign, and leave the Fermi level within 0.5 eV of the gap. At 300, 600 and 900 K it is still rising at one of those limits."]}, "run_times": {"this_property": ["r²SCAN+SOC single point with band energies, 3 runs (14 atoms, 48 k-points): from 8 s (bands at 6 k-points) to 19 s (bands at 56 k-points) on 16 vCPUs (AMD EPYC), summing to 42 s.", "Gaussian-process model of a hybrid's correction to the bands, 3 runs: 1 to 2 s each on 4 vCPUs (AMD EPYC), summing to 4 s.", "HSE06+SOC single point with band energies, 2 runs (14 atoms, 18 k-points, light settings): 2.0 min (bands at 18 k-points) and 2.0 min (bands at 23 k-points) on 16 vCPUs (AMD EPYC).", "BoltzTraP2, band interpolation and Boltzmann transport (14 atoms, 9 bands, 51 irreducible k-points): 5 s on 4 vCPUs (AMD EPYC).", "BoltzTraP2, band interpolation and search for valleys (14 atoms, 9 bands, 51 irreducible k-points): 3 s on 4 vCPUs (AMD EPYC).", "Together these used 75 vCPU-minutes."]}}